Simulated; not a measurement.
{"material": "amorphous SiO₂/largely crystalline HfO₂ with an oxide layer of 75% P and 25% Ge", "family": "dipole layers between amorphous silica and largely crystalline hafnia", "design": {"dopant": "P", "codopant": "Ge", "share": 25}, "added_cations_1e14_per_cm2": {"Ge": 1.81, "P": 5.44}, "method": "Learned potentials made this structure. NEP89 quenched the two films, and PET-MAD relaxed them, and then, with every mass set to 25 u, melted the middle of the stack at 5000 K, held it at 3200 K for 4.5 ps, cooled it to 1400 K in 9 ps and then to 100 K, and relaxed it. r²SCAN at 500 eV (PAW, Γ point, dipole correction) then relaxed it for up to 12 steps, towards 0.12 eV/Å. Atoms tagged 0 stayed where the potentials put them, and those tagged 2 moved as one body. The undoped stacks' and crystalline oxides' values were calculated beforehand in the DFT code, with the same PAW files. A threshold shift is the vacuum step of a blank, which is the same stack with a layer of HfO₂, less this stack's. In trials with P alone, no chain of bonds joined the silica to the hafnia in 3 of 16 cells. The shift of such a cell is that of two separate faces with the oxide between them, and not of a bonded gate stack.", "check_against_measurements": "This method missed its check: for six elements, differences between mean shifts were 0.32 V off, where 0.25 was allowed and predicting no change gives 0.44. That supports a large change's direction, and not its size. The other quantities are unchecked. No measured shift was compared for Ge. No measured shift was compared for P.", "limits": "There is no silicon channel, gate metal or fixed charge, and the layer was put at the interface by hand. The potentials have no explicit long-range electrostatics. PET-MAD's energies favour large dipoles more than r²SCAN's do, so it probably exaggerates differences between layers. The slab's free faces can set its gap. The melt's height is fixed by an assumed volume for each oxide, which the added thickness mostly repeats.", "note": "This is one small glass. Its step scatters from glass to glass by 0.6 to 1.2 V, depending on the layer, so only the mean of many is a prediction. A state's shares are as the DFT code divides it among the atoms, and another division would give other shares.", "zero_of_the_shifts": "The blank only adds HfO₂ to HfO₂, which should shift nothing, yet its vacuum step lies 0.26 ± 0.05 V from that of the stack with no layer, for an unknown cause. So the zero of these shifts is unsure by about that much, and those from the blank were mostly more negative than the measured ones. This layer's mean shift is negative from the blank and positive from the stack with no layer, so the calculation doesn't show which way it moves a threshold.", "threshold_shift_of_all_cells_V": {"mean": -0.185, "standard_error": 0.107, "cells": 119, "mean_from_the_stack_with_no_layer": 0.08}, "r2SCAN": {"vacuum_step_hafnia_less_silica_eV": -2.496, "slab_gap_eV": 3.442, "highest_filled_state_shares": {"O": 0.94, "Si": 0.02, "Hf": 0.03, "P": 0.01, "Ge": 0.0}, "lowest_empty_state_shares": {"O": 0.39, "Si": 0.0, "Hf": 0.61, "P": 0.0, "Ge": 0.0}, "threshold_shift_V": 0.878, "largest_force_left_eV_per_angstrom": 0.119, "dopants": {"Ge": {"effective_coordination_number": 4.35, "oxygen_bond_angstrom": 1.791, "share_of_its_oxygens_on_Si": 0.44, "share_of_its_oxygens_on_Hf": 0.56}, "P": {"effective_coordination_number": 3.91, "oxygen_bond_angstrom": 1.535, "share_of_its_oxygens_on_Si": 0.13, "share_of_its_oxygens_on_Hf": 0.83}}, "Si_O_Si_bridges": 43, "oxygens_on_one_Si": 11, "O_O_bonds": 0}, "structure_from_the_learned_potentials": {"cell_angstrom": [10.5, 10.5, 30.0], "elements": "O O O O Si O Si O O O O O Si O O Si Si Si O Si Si O O O Si O Si O O Si O O O Si O O O O O Si Si O O Si O O O O O Si Si O O O O O O Si Si O Si O O O Si Si O O Si O O Si O O Hf Hf O O O O O O O O O Hf Hf O Hf O Hf Hf Hf Hf O O Hf O Hf O O O O O O O O Hf Hf O Hf Hf Hf O O O Hf O O O O O O Hf O Hf O O O O O O Hf Hf O O O Hf O O O O Hf Hf P P O O O O O O O O P O O P O Ge O O P O O O Ge P O O O", "tags": "101100001101111010111001000011101101111100010001011101000000111001010010112112121122211212111222212212111212222211222221211211111212212111122212111111111111111111111111111", "positions_angstrom": [[3.93, 7.409, 10.778], [8.443, 6.073, 7.869], [6.444, 5.023, 12.382], [0.615, 0.388, 12.04], [9.724, 2.888, 8.35], [2.887, 0.908, 8.055], [4.263, 3.494, 7.022], [10.034, 6.24, 5.859], [0.935, 9.182, 10.085], [0.074, 2.095, 13.984], [4.219, 4.968, 6.356], [10.002, 6.544, 10.383], [3.632, 1.795, 9.277], [5.182, 5.237, 10.042], [0.627, 5.775, 12.679], [7.697, 0.242, 5.88], [0.091, 1.891, 12.386], [8.454, 5.959, 6.236], [6.987, 0.904, 11.276], [1.807, 5.487, 13.764], [6.539, 4.796, 10.814], [3.634, 6.554, 8.217], [2.22, 6.694, 6.053], [8.996, 2.047, 12.074], [1.938, 1.7, 6.968], [7.77, 4.581, 5.645], [6.352, 8.117, 6.139], [4.83, 7.526, 5.995], [7.74, 5.617, 10.165], [5.783, 0.08, 10.613], [6.972, 3.263, 10.481], [3.028, 2.708, 6.266], [8.924, 8.863, 9.072], [9.092, 5.677, 9.322], [8.655, 2.882, 7.163], [9.038, 1.937, 9.521], [4.871, 7.956, 13.254], [4.613, 7.547, 15.724], [3.047, 2.264, 10.728], [8.006, 2.071, 10.799], [7.491, 9.409, 8.523], [9.236, 10.458, 5.436], [0.541, 7.594, 7.954], [0.958, 9.34, 11.709], [6.641, 9.567, 5.407], [3.904, 3.24, 8.615], [10.012, 4.357, 8.985], [6.573, 9.456, 9.818], [6.643, 8.289, 7.722], [3.828, 6.094, 9.794], [7.571, 5.308, 13.613], [2.442, 8.961, 12.266], [7.672, 0.173, 7.514], [10.37, 8.289, 12.305], [0.144, 10.117, 7.721], [0.609, 8.67, 5.552], [5.844, 3.1, 6.851], [0.024, 8.908, 8.802], [0.727, 7.261, 6.353], [7.322, 1.73, 5.328], [9.98, 6.714, 12.035], [2.319, 6.926, 14.318], [2.557, 5.14, 10.206], [1.306, 0.767, 5.796], [0.179, 10.134, 6.091], [3.966, 8.509, 11.968], [0.671, 2.4, 7.769], [8.594, 6.282, 12.73], [3.73, 6.478, 6.62], [7.495, 7.1, 5.594], [4.971, 0.968, 9.551], [7.357, 3.101, 6.234], [2.327, 5.849, 20.634], [1.981, 1.841, 20.636], [7.353, 7.174, 24.244], [1.835, 3.9, 20.561], [7.84, 0.396, 15.116], [8.501, 1.925, 24.672], [1.895, 6.826, 17.205], [8.827, 3.676, 22.859], [7.432, 2.19, 20.902], [10.2, 9.038, 20.94], [3.251, 5.421, 24.67], [0.853, 3.672, 22.666], [0.814, 8.924, 24.625], [1.114, 0.141, 20.527], [5.888, 3.743, 20.53], [8.502, 8.923, 24.672], [3.94, 0.257, 17.018], [6.102, 3.677, 22.66], [1.606, 4.987, 17.01], [8.847, 2.21, 14.892], [0.92, 7.169, 20.584], [7.353, 3.675, 24.246], [3.257, 8.928, 24.668], [6.06, 8.926, 24.613], [4.693, 8.927, 23.139], [1.376, 4.646, 15.088], [9.944, 8.925, 23.15], [3.256, 1.925, 24.668], [0.134, 10.305, 18.618], [3.572, 3.675, 22.851], [9.883, 1.557, 20.873], [1.95, 0.939, 17.399], [2.309, 8.902, 20.266], [3.577, 7.175, 22.859], [4.292, 2.21, 17.438], [4.692, 1.927, 23.139], [7.356, 0.173, 24.245], [0.812, 1.926, 24.627], [9.944, 1.926, 23.151], [2.106, 3.673, 24.249], [6.125, 0.212, 20.542], [9.88, 7.197, 19.111], [8.825, 7.178, 22.854], [6.056, 5.426, 24.616], [2.106, 7.175, 24.25], [6.103, 7.173, 22.658], [0.855, 7.178, 22.665], [7.442, 5.355, 20.25], [3.576, 0.177, 22.852], [4.999, 5.412, 21.111], [3.258, 8.995, 17.753], [2.111, 0.174, 24.251], [3.695, 3.591, 19.58], [6.215, 7.011, 20.544], [5.802, 3.825, 18.49], [10.226, 5.432, 21.001], [5.042, 1.868, 21.033], [0.808, 5.429, 24.617], [4.876, 7.315, 19.152], [8.498, 5.427, 24.669], [4.69, 5.424, 23.141], [2.555, 8.2, 15.874], [6.06, 1.928, 24.612], [4.984, 8.965, 21.074], [0.808, 9.408, 16.346], [9.253, 5.132, 19.171], [4.778, 10.386, 19.094], [8.829, 0.175, 22.86], [0.855, 0.174, 22.67], [6.104, 0.174, 22.659], [8.966, 8.993, 18.932], [9.94, 5.428, 23.145], [7.172, 9.809, 15.956], [0.627, 0.237, 17.082], [6.337, 6.282, 14.411], [10.048, 5.352, 17.131], [4.766, 9.87, 11.622], [6.724, 8.691, 14.887], [3.6, 4.559, 17.285], [8.902, 3.05, 19.116], [7.386, 8.683, 20.069], [5.942, 10.356, 16.628], [8.661, 5.058, 16.471], [8.107, 9.173, 17.027], [2.842, 4.517, 12.88], [8.64, 1.868, 20.01], [8.533, 5.757, 15.147], [2.358, 3.804, 11.337], [8.635, 3.516, 16.385], [8.093, 0.547, 19.364], [4.328, 3.546, 18.141], [0.771, 3.103, 11.562], [0.87, 4.227, 18.891], [7.909, 3.707, 13.931], [3.938, 8.77, 19.397], [5.584, 7.577, 14.59], [3.354, 9.987, 15.356], [10.062, 1.144, 16.53], [7.792, 5.528, 17.644]]}, "structure_after_r2SCAN": {"cell_angstrom": [10.5, 10.5, 30.0], "elements": "O O O O Si O Si O O O O O Si O O Si Si Si O Si Si O O O Si O Si O O Si O O O Si O O O O O Si Si O O Si O O O O O Si Si O O O O O O Si Si O Si O O O Si Si O O Si O O Si O O Hf Hf O O O O O O O O O Hf Hf O Hf O Hf Hf Hf Hf O O Hf O Hf O O O O O O O O Hf Hf O Hf Hf Hf O O O Hf O O O O O O Hf O Hf O O O O O O Hf Hf O O O Hf O O O O Hf Hf P P O O O O O O O O P O O P O Ge O O P O O O Ge P O O O", "tags": "101100001101111010111001000011101101111100010001011101000000111001010010112112121122211212111222212212111212222211222221211211111212212111122212111111111111111111111111111", "positions_angstrom": [[3.851, 7.409, 10.724], [8.443, 6.073, 7.869], [6.287, 5.249, 12.306], [0.615, 0.432, 12.01], [9.724, 2.888, 8.35], [2.887, 0.908, 8.055], [4.263, 3.494, 7.022], [10.034, 6.24, 5.859], [0.954, 9.216, 10.06], [0.087, 2.222, 13.909], [4.219, 4.968, 6.356], [9.942, 6.615, 10.32], [3.63, 1.794, 9.265], [5.139, 5.227, 9.971], [0.464, 5.807, 12.604], [7.697, 0.242, 5.88], [0.085, 1.926, 12.33], [8.454, 5.959, 6.236], [6.97, 0.868, 11.299], [1.679, 5.511, 13.64], [6.465, 4.81, 10.79], [3.634, 6.554, 8.217], [2.22, 6.694, 6.053], [8.948, 2.005, 12.134], [1.938, 1.7, 6.968], [7.77, 4.581, 5.645], [6.352, 8.117, 6.139], [4.83, 7.526, 5.995], [7.739, 5.494, 10.131], [5.768, 0.073, 10.6], [6.853, 3.238, 10.644], [3.028, 2.708, 6.266], [8.924, 8.88, 9.085], [9.082, 5.662, 9.302], [8.655, 2.882, 7.163], [8.986, 2.004, 9.564], [4.77, 7.903, 13.153], [4.479, 7.674, 15.624], [3.018, 2.262, 10.708], [7.946, 2.076, 10.84], [7.491, 9.409, 8.523], [9.236, 10.458, 5.436], [0.541, 7.594, 7.954], [0.938, 9.387, 11.672], [6.641, 9.567, 5.407], [3.904, 3.24, 8.615], [10.012, 4.357, 8.985], [6.56, 9.455, 9.809], [6.643, 8.289, 7.722], [3.785, 6.085, 9.764], [7.482, 5.479, 13.467], [2.4, 8.985, 12.245], [7.672, 0.173, 7.514], [10.324, 8.367, 12.255], [0.144, 10.117, 7.721], [0.609, 8.67, 5.552], [5.844, 3.1, 6.851], [0.024, 8.908, 8.802], [0.727, 7.261, 6.353], [7.322, 1.73, 5.328], [9.882, 6.817, 11.957], [2.216, 6.941, 14.196], [2.5, 5.138, 10.136], [1.306, 0.767, 5.796], [0.179, 10.134, 6.091], [3.903, 8.514, 11.893], [0.671, 2.4, 7.769], [8.444, 6.514, 12.596], [3.73, 6.478, 6.62], [7.495, 7.1, 5.594], [4.98, 0.99, 9.547], [7.357, 3.101, 6.234], [2.164, 6.017, 20.458], [1.876, 1.984, 20.364], [7.2, 7.383, 23.914], [1.832, 4.045, 20.296], [7.692, 0.514, 14.786], [8.348, 2.133, 24.342], [1.649, 7.021, 17.042], [8.674, 3.884, 22.529], [7.291, 2.395, 20.58], [10.051, 9.208, 20.62], [3.098, 5.629, 24.34], [0.7, 3.88, 22.336], [0.661, 9.132, 24.295], [0.96, 0.322, 20.201], [5.751, 3.954, 20.19], [8.349, 9.131, 24.342], [3.764, 0.456, 16.659], [5.948, 3.885, 22.33], [1.475, 5.16, 16.826], [8.732, 2.322, 14.57], [0.774, 7.344, 20.245], [7.2, 3.883, 23.916], [3.104, 9.136, 24.339], [5.907, 9.134, 24.284], [4.54, 9.135, 22.809], [1.228, 4.681, 14.956], [9.791, 9.134, 22.82], [3.103, 2.134, 24.338], [-0.004, 10.468, 18.313], [3.419, 3.883, 22.521], [9.734, 1.735, 20.554], [1.77, 1.135, 17.051], [2.164, 9.097, 19.966], [3.424, 7.384, 22.529], [4.118, 2.433, 17.032], [4.539, 2.135, 22.809], [7.203, 0.382, 23.916], [0.659, 2.135, 24.297], [9.791, 2.134, 22.821], [1.953, 3.882, 23.919], [5.974, 0.436, 20.211], [9.736, 7.364, 18.751], [8.672, 7.386, 22.524], [5.903, 5.634, 24.286], [1.953, 7.383, 23.92], [5.95, 7.382, 22.328], [0.702, 7.386, 22.335], [7.258, 5.535, 19.944], [3.423, 0.386, 22.522], [4.835, 5.605, 20.777], [3.082, 9.212, 17.457], [1.958, 0.383, 23.921], [3.612, 3.757, 19.237], [6.044, 7.218, 20.212], [5.705, 3.962, 18.14], [9.993, 5.719, 20.712], [4.895, 2.07, 20.714], [0.655, 5.638, 24.288], [4.695, 7.528, 18.842], [8.345, 5.636, 24.339], [4.537, 5.633, 22.811], [2.4, 8.33, 15.641], [5.907, 2.136, 24.283], [4.838, 9.184, 20.748], [0.642, 9.581, 16.036], [9.078, 5.317, 18.913], [4.621, 10.612, 18.774], [8.676, 0.383, 22.53], [0.702, 0.382, 22.34], [5.951, 0.382, 22.329], [8.825, 9.153, 18.613], [9.787, 5.636, 22.815], [7.01, 9.978, 15.669], [0.452, 0.409, 16.768], [6.254, 6.35, 14.422], [9.884, 5.224, 16.921], [4.719, 9.865, 11.575], [6.571, 8.798, 14.683], [3.504, 4.813, 17.001], [8.784, 3.232, 18.804], [7.244, 8.849, 19.751], [5.777, 10.559, 16.311], [8.486, 5.086, 16.235], [7.935, 9.368, 16.76], [2.714, 4.531, 12.789], [8.495, 2.053, 19.687], [8.508, 5.836, 14.933], [2.287, 3.799, 11.243], [8.258, 3.576, 16.1], [7.947, 0.732, 19.059], [4.228, 3.737, 17.777], [0.685, 3.109, 11.414], [0.805, 4.403, 18.706], [7.879, 3.868, 13.611], [3.784, 9.001, 19.084], [5.467, 7.633, 14.503], [3.196, 10.095, 15.05], [9.84, 1.289, 16.276], [7.652, 5.698, 17.367]]}, "run_times": ["melt and quench of 2 cells with the learned potential PET-MAD, 64 runs (171 atoms): 2,592 to 8,457 s each on 4 vCPUs (AMD EPYC, Intel Xeon).", "r²SCAN relaxation, 127 runs (171 atoms): 116 to 1,870 s each on 16 vCPUs (AMD EPYC, Intel Xeon).", "HSE06 single point, 4 runs (171 atoms): 499 to 594 s each on 16 vCPUs (AMD EPYC)."]}